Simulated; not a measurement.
{"material": "amorphous Y₃₅Si₃₀B₂₀Al₁₅ oxide", "nominal_atomic_percent": {"Al": 5.66, "B": 7.55, "O": 62.26, "Si": 11.32, "Y": 13.21}, "how_its_cells_were_made": "The learned potential PET-MAD-S 1.6 cooled 6 melts of about 98 atoms (starting temperature 4200 to 4500 K) at 120 K/ps, with its pressure corrected to DFT's, to 45% of their starting temperature, and then to 300 K in a few ps. VASP, in r²SCAN+rVV10 without spin, then relaxed each glass's atoms and volume at 0 K. Springs kept the hot anions from pairing. So fast a quench leaves more disorder than a real glass has, and the composition may really crystallise or unmix.", "cell": "Number 1 of 6. One cell's values scatter about the glass's.", "atoms_in_the_cell": {"Al": 6, "B": 7, "O": 61, "Si": 11, "Y": 13}, "structure": {"method": "A learned potential's quench, last relaxed in r²SCAN+rVV10 by our DFT code.", "cubic_cell_side_angstrom": 10.643, "positions_angstrom": {"Al": [[10.07, 2.28, 3.38], [0.71, 8.07, 6.79], [7.23, 5.05, 5.37], [10.13, 6.86, 9.34], [9.31, 5.27, 2.97], [5.12, 0.11, 1.34]], "B": [[4.44, 5.26, 5.15], [1.75, 8.5, 3.89], [5.11, 0.17, 9.39], [0.52, 6.34, 4.92], [4.82, 6.93, 8.23], [1.98, 4.7, 5.86], [3.88, 9.46, 2.86]], "O": [[3.09, 9.16, 4.08], [1.19, 10.19, 10.29], [7.65, 10.52, 4.44], [2.98, 1.49, 6.74], [3.22, 1.25, 4.08], [9.92, 3.74, 2.42], [0.72, 9.51, 3.99], [10.46, 6.61, 6.18], [0.83, 7.61, 8.51], [1.72, 7.91, 2.51], [9.3, 1.7, 0.32], [0.26, 0.87, 7.27], [9.98, 9.26, 6.44], [4.3, 8.13, 2.27], [7.59, 8.51, 7.94], [3.7, 6.21, 7.92], [8.99, 5.95, 1.36], [3.84, 0.53, 8.97], [5.57, 4.47, 5.11], [6.45, 1.89, 5.69], [4.75, 2.85, 7.89], [2.12, 9.2, 6.95], [1.37, 1.51, 1.87], [7.91, 4.05, 6.6], [6.89, 8.2, 3.88], [3.31, 4.22, 0.18], [9.3, 10.43, 8.95], [3.56, 5.86, 2.22], [3.06, 3.42, 2.79], [8.74, 6.19, 8.41], [7.71, 5.37, 3.7], [0.11, 5.23, 9.69], [9.48, 0.77, 2.61], [3.35, 10.23, 1.83], [5.27, 10.15, 3.09], [7.53, 6.67, 6.05], [7.06, 7.66, 1.03], [0.97, 2.22, 4.24], [7.23, 0.05, 1.15], [8.33, 0.75, 6.79], [9.34, 8.52, 2.29], [9.3, 3.04, 8.76], [3.34, 4.5, 5.57], [5.08, 1.82, 0.98], [4.65, 8.29, 8.24], [7.46, 2.51, 1.96], [8.94, 2.25, 4.71], [6.89, 3.48, 10.29], [2.71, 7.28, 0.11], [5.43, 4.26, 1.8], [1.17, 5.08, 4.84], [1.52, 4.46, 7.09], [6.29, 0.62, 8.91], [2.17, 2.6, 9.01], [4.51, 6.53, 4.77], [5.4, 9.63, 5.62], [10.23, 6.47, 3.84], [6.07, 6.32, 8.26], [1.56, 7.51, 4.98], [9.33, 8.0, 10.41], [5.13, 9.87, 10.41]], "Si": [[3.43, 1.97, 8.23], [6.26, 9.63, 4.31], [8.67, 7.55, 1.19], [2.99, 7.3, 1.69], [8.34, 1.16, 1.51], [2.2, 2.07, 3.11], [6.18, 2.98, 1.02], [3.75, 4.33, 1.66], [9.58, 10.55, 7.38], [7.47, 6.96, 7.65], [7.86, 1.26, 5.31]], "Y": [[3.9, 8.21, 6.06], [0.31, 1.36, 9.47], [9.1, 3.94, 0.13], [7.44, 9.46, 9.82], [4.46, 2.45, 5.46], [1.61, 0.35, 5.56], [2.32, 5.03, 9.16], [5.95, 6.59, 2.7], [2.63, 8.97, 9.27], [0.7, 10.04, 1.75], [9.07, 8.29, 4.49], [7.04, 2.58, 8.1], [9.89, 4.53, 7.33]]}}, "density": {"method": "The volume that VASP's r²SCAN+rVV10 gave after the learned potential's quench.", "known_error": "It was 4% from the measured density (root mean square) in 45 oxide glasses and dense films.", "g_per_cm3": 3.69}, "thermal_conductivity": {"method": "Calculated by the harmonic theory of Allen and Feldman, in r²SCAN+rVV10 without spin, by our plane-wave PAW DFT code. That relaxed the cell's atoms again at its volume, to 0.003 eV/Å, and found its force constants by perturbation theory, at 500 eV and Γ. They were interpolated to 4×4×4 wavevectors, with the long-ranged forces of the Born charges. A mode's diffusivity sums its couplings to the others by the heat flux, and we gave that sum's delta function a Gaussian's standard deviation of 1.4 meV, which is four spacings of the lower half of the modes. The modes have Bose–Einstein statistics, and the structure is frozen at every temperature. Anharmonicity, the long free paths of sound waves, any electrons' heat and a film's interfaces are left out.", "known_error": "It usually reads low, and it failed its check on films. For about 55 bulk oxide glasses at room temperature, it gave a median 0.8 of the measured value, and 0.65 to 1.1 for eight in ten. About a quarter of those were measured as diffusivities, which we multiplied by our own heat capacities. For 19 oxide and nitride films the median was 0.8 too, but that range was 0.5 to 1.6, and it predicted the changes between one laboratory's films no better than assuming none. In–Zn and In–Ga–Zn oxides read 0.45 to 0.75, and no oxide of Hf or Zr could be checked. Other temperatures are nearly unchecked, and the cold values can be much lower still, as Si₃N₄'s was at 100 K.", "cautions": ["Some of these results are doubtful; see the notes after them."], "at_300_k_w_per_m_k": 0.783, "along_x_y_and_z_at_300_k_w_per_m_k": [0.863, 0.719, 0.767], "by_temperature_w_per_m_k": {"100 K": 0.421, "150 K": 0.566, "200 K": 0.664, "250 K": 0.733, "300 K": 0.783, "400 K": 0.849, "500 K": 0.888, "600 K": 0.913}, "notes_on_the_results": {"cautions": ["In this cell, some interpolated modes away from Γ are imaginary, and are left out."]}}, "dielectric_response": {"method": "Perturbation theory in r²SCAN+rVV10 by our DFT code, on a shifted 2×2×2 mesh, with the ions' part from the harmonic modes at Γ. One soft mode can dominate that part in a cell.", "known_error": "These weren't themselves checked against measurements. In 356 oxide cells both constants were a median 2% above those of a method in VASP, whose static constant erred by about 25% against measured oxides. That one was 1.6 to 1.8 times too high for five of nine films with much La or Zr, and only 0.4 to 0.6 of the four highest measured constants, those of Nb₂O₅, SrTa₂O₆, LaLuO₃ and a bismuth borate.", "electronic_dielectric_constant": 2.99, "static_dielectric_constant": 11.1, "mean_born_charges_e": {"Al": 2.74, "B": 2.25, "O": -1.89, "Si": 3.2, "Y": 3.69}}, "run_times": ["r²SCAN+rVV10 relaxation, perturbation theory with a field and Allen–Feldman sums in our DFT code (98 atoms): 418 s on 16 vCPUs (AMD EPYC)."]}